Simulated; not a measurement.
{"formula": "RbCdMnBr5", "space_group": "C2/c", "property": "effective masses", "method": {"name": "r²SCAN+U+rVV10 without spin–orbit coupling or phonons, as the bare bands' conductivity masses, averaged over each edge's carriers at 300 K", "program": "The DFT code and BoltzTraP2 26.3.1"}, "notes": ["A carrier's mass is the harmonic mean over directions.", "The distance to the next band is the least at one k-point, among the states within 0.1 eV of the edge.", "The moments are held in their order, which a real crystal may have lost at 300 K. Another order, even of nearly the same energy, can halve or double a heavy mass.", "These masses can depend strongly on the U, and with the same U two codes differed by a quarter in one of our tests. Real carriers in such a crystal may hop as small polarons, which are left out.", "The remaining notes are on the crystal's structure and ground state.", "In our tests on five chlorides and bromides, the gap in r²SCAN with a U was up to 1.5 eV too narrow.", "r²SCAN+U+rVV10 can choose the wrong magnetic order, or give one to a crystal that really has none."], "caution": "Some of these results are doubtful; see the notes after them.", "structure": {"cell": {"a": 9.227, "b": 12.519, "c": 9.769, "beta": 111.11}, "sites": [["Rb", "4e", 0, 0.3525, 0.25], ["Cd", "4a", 0, 0, 0], ["Mn", "4e", 0, 0.685, 0.25], ["Br", "4e", 0, 0.0821, 0.25], ["Br", "8f", 0.1205, 0.2025, 0.6079], ["Br", "8f", 0.1871, 0.4278, 0.9516]], "relaxed_in": "r²SCAN+U+rVV10 (U = 1.7 eV on Mn)", "starting_structure": "a calculated one from the Alexandria database"}, "values": {"electron_mass_mₑ": 0.51, "electron_masses_by_direction_mₑ": {"at 15° from c": 0.41, "along b": 0.57, "at 15° from the normal to the bc plane": 0.6}, "electron_density_of_states_mass_mₑ": 0.49, "effective_density_of_conduction_states_at_300_K_per_cm3": 8.7e+18, "distance_to_the_next_conduction_band_of_its_spin_eV": 0.47, "hole_mass_mₑ": 5.1, "hole_masses_by_direction_mₑ": {"at 7° from the normal to the bc plane": 2.3, "at 7° from c": 8.4, "along b": 27}, "hole_density_of_states_mass_mₑ": 4.9, "effective_density_of_valence_states_at_300_K_per_cm3": 2.7e+20, "distance_to_the_next_valence_band_of_its_spin_eV": 0.0}, "ground_state": {"method": "r²SCAN+U+rVV10", "program": "dft", "energy_above_hull_meV_per_atom": 60, "magnetic_order": "antiferromagnetic"}, "notes_on_the_results": {"notes": ["The magnetic cell is twice as large as the crystal's primitive cell. That folds the bands, so the next band can be the same one, brought from another wavevector."], "on_the_method": {"known_error": "We have no test on magnets or on bands as narrow as its holes', whose masses depend strongly on the functional and the U, and whose real carriers often hop as small polarons."}}, "run_times": {"this_property": ["r²SCAN+U+rVV10 single point with band energies, 8 runs (32 atoms, 48 k-points, spin-polarised): from 78 s (bands at 20 k-points) to 6.7 min (bands at 160 k-points) on 16 vCPUs (Intel Xeon), summing to 39 min.", "BoltzTraP2, band interpolation and Boltzmann transport (32 atoms, 24 bands, 428 irreducible k-points): 9 s on 4 vCPUs (Intel Xeon).", "Together these used 10 vCPU-hours."]}}